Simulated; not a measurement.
{"formula": "YMgFe", "space_group": "Cmcm", "property": "altermagnetism and spin splitting", "method": {"name": "r²SCAN", "program": "dft", "known_error": "Its classing of a given order agreed with a second analysis for all 137 antiferromagnets in our tests, so it is as sure as the calculated order and structure."}, "notes": ["These values belong to the calculated collinear order, which may well not be the real one, and another order would have others.", "The remaining notes are on the crystal's structure and ground state.", "r²SCAN puts the magnetic metals Cr, Fe and Co too low in energy beside many of their compounds, so one that has been made can seem unstable, most of all where that element is among its competing phases.", "r²SCAN can give a metal moments that are too large, or that the real one lacks, and can choose the wrong order."], "structure": {"cell": {"a": 3.756, "b": 17.789, "c": 4.033}, "sites": [["Y", "4c", 0, 0.0915, 0.25], ["Mg", "4c", 0, 0.296, 0.25], ["Fe", "4c", 0, 0.4631, 0.25]], "relaxed_in": "r²SCAN", "starting_structure": "a calculated one from the Alexandria database"}, "values": {"is_altermagnet": false, "largest_spin_moment_within_a_sphere_μB": 2.6}, "ground_state": {"method": "r²SCAN", "program": "dft", "energy_above_hull_meV_per_atom": 114, "magnetic_order": "antiferromagnetic"}, "notes_on_the_results": {"notes": ["In the calculated order, spins are parallel out to 7.89 Å, and opposed in 2/3 of the Fe–Fe pairs at 8.07 Å and in none at 8.53 Å. The real crystal's pattern can be another.", "It isn't an altermagnet, since a translation takes one spin's atoms to the other's, which makes the two spins' bands the same at every k-point. None of the orders that were searched is one."]}}